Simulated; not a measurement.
{"formula": "LiVO(PO4)", "space_group": "P-1", "property": "orbital make-up of the electronic states", "method": {"name": "r²SCAN+U (U = 1 eV on V), with Löwdin's projections of the states", "program": "our DFT code", "known_error": "In our tests on eleven compounds of Cr to Ni, VASP's U, which acts on other orbitals than our DFT code's, gave the d states 1 to 9 points more of the valence edge, in one made the lowest empty state another band's, and moved the d states' centre up by up to 0.4 eV and the anion's p down by up to 0.6 in the five where those were compared, while another choice of orbitals often changes a share by 10 to 60% of itself."}, "notes": ["Our DFT code projects the states on free atoms' orbitals, made orthogonal by Löwdin's method, and our own script averages over energy, so counts and shares are approximate.", "A shell's centre is the mean energy of the middle 80% of its filled states, over all its element's atoms, and its marks are the means around their 10% and 90% points. Its count includes its share of the bonds, so a formally empty shell has one too.", "What a shell has below the lowest energy that is counted, as in the 2s bands of N, O and F, is left out, so its count can be short.", "Energies are from the valence-band top, and states are counted down to −12 eV. A shell may have gaps between its marks, so its centre is a mean and needn't be a level. Weight in a distant band can pull a mark far out, and the centre too.", "The U lowers the filled states of the shell that it acts on and raises the empty ones, so these figures depend on its size.", "The shares of the highest filled and the lowest empty state are means over any states that are degenerate with them. Those within 0.3 eV can differ, since a flatter band nearby can outweigh that state.", "The rest of the states lies in shells that aren't named, such as most elements' outer s, or in no orbital, as between the atoms. Most metals' empty p shells aren't projected on, so their neighbours' counts and shares take in part of that weight.", "The remaining notes are on the crystal's structure and ground state.", "r²SCAN+U can choose the wrong magnetic order, or give one to a crystal that really has none.", "A U can give moments to a compound with one d electron that really has none, as it does the metal SrVO₃, and VO₂, whose ions really pair."], "caution": "The crystal's structure or ground state is in some doubt; see the notes after the results.", "values": {"filled_shells": {"V 3d": {"electrons_per_atom": 2.9, "centre_eV": -3.44, "lower_mark_eV": -6.7, "upper_mark_eV": -0.1}, "P 3p": {"electrons_per_atom": 1.0, "centre_eV": -6.36, "lower_mark_eV": -7.2, "upper_mark_eV": -3.5}, "O 2p": {"electrons_per_atom": 5.0, "centre_eV": -3.96, "lower_mark_eV": -7.2, "upper_mark_eV": -1.8}}, "shares_within_0.3_eV_of_the_valence_band_top_percent": {"V 3d": 69, "O 2p": 28, "P 3p": 1, "the rest": 2}, "shares_within_0.3_eV_of_the_conduction_band_bottom_percent": {"V 3d": 76, "O 2p": 21, "P 3p": 1, "the rest": 3}, "shares_of_the_highest_filled_state_percent": {"V 3d": 66, "O 2p": 32, "P 3p": 1, "the rest": 2}, "shares_of_the_lowest_empty_state_percent": {"V 3d": 77, "O 2p": 19, "P 3p": 1, "the rest": 3}}, "structure": {"cell": {"a": 6.833, "b": 7.123, "c": 7.823, "alpha": 90.01, "beta": 88.63, "gamma": 62.93}, "sites": [["Li", "2i", 0.1904, 0.3191, 0.4298], ["Li", "2i", 0.2943, 0.7898, 0.0721], ["V", "2i", 0.2508, 0.5292, 0.7661], ["V", "2i", 0.2553, 0.0256, 0.7368], ["P", "2i", 0.2322, 0.7418, 0.4079], ["P", "2i", 0.2701, 0.2526, 0.0933], ["O", "2i", 0.0544, 0.4126, 0.1793], ["O", "2i", 0.0706, 0.85, 0.2633], ["O", "2i", 0.1454, 0.6167, 0.5241], ["O", "2i", 0.2437, 0.0811, 0.9913], ["O", "2i", 0.2268, 0.7589, 0.8326], ["O", "2i", 0.2676, 0.2415, 0.674], ["O", "2i", 0.2674, 0.9032, 0.5131], ["O", "2i", 0.3672, 0.3642, 0.9745], ["O", "2i", 0.423, 0.157, 0.2452], ["O", "2i", 0.4435, 0.5903, 0.3133]], "relaxed_in": "r²SCAN+U (U = 1 eV on V)", "starting_structure": "a calculated one from the Materials Project"}, "ground_state": {"method": "r²SCAN+U", "program": "our DFT code", "energy_above_hull_meV_per_atom": 11, "magnetic_order": "antiferromagnetic"}, "notes_on_the_results": {"notes": ["The remaining notes are on the crystal's structure and ground state.", "The crystal lies 11 meV per atom above another structure of this formula, one from the Materials Project in space group Pnma.", "The electrons with a U may settle in several states, and this is the lowest that a search found in this cell."]}, "run_times": {"this_property": ["Our DFT code, r²SCAN+U single point with density of states (32 atoms, 4×4×4 k-mesh, 567-point k-mesh for the density of states, spin-polarised): 16 min on 16 vCPUs (AMD EPYC)."]}}